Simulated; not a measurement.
{"series": "Loss of a proton from Zr(IV) with 1 × malonate, at a net charge of q", "what_changes": "the net charge q, by protons", "about": "These values are gathered from the members' own records, and the series may have further members that aren't given here. A pair of members is compared in the methods that have both. The methods disagree on it if two put it in opposite orders, each by more than any stated margin, and it's otherwise too close to tell if one is within that margin. Signs are counted likewise. A percentage is null where the mean size is within the margin. Agreement between methods doesn't show that they're right.", "quantities": [{"quantity": "pKa, with 12 outer waters", "methods_and_checks": ["Single points in def2-TZVPD and SMD water, with any CCSD(T) in a local approximation (DLPNO) and near its basis limit, on B3LYP-D4's structures and vibrations of the lowest forms that a learned potential proposed, at 25 °C. Any CCSD(T) has ωB97M-V's outer waters. All methods share their arrangements, which scatter by about 6 kJ/mol a solute, so small differences between members may be chance. Against 183 pKa values of complexes and oxoacids that were measured, or follow from measured constants, ωB97M-V's values with 12 outer waters were 1.6 powers of ten off on average (26% of their mean size), with a mean error of −0.3. The other methods' average misses were: PBE0-D3(BJ) 2.2, r²SCAN-D4 2.6, CCSD(T) 2.1 (on 81). Between like-charged cases that differ only in the ion or the ligand, the 1548 changes were off by 55% of their measured mean size, and 90% of the 1221 of a power of ten or more had the right sign. Within one oxidation state, the 563 changes were off by 80% of their measured mean size, and 85% of the 362 of a power of ten or more had the right sign. The check of ωB97M-V, whose marks were 2 powers of ten, 50% and 85%, was missed. "], "members": [{"member": "q = +2", "note": "[Zr(C₃H₃O₄)(OH)(H₂O)₄]²⁺ ⇌ [Zr(C₃H₂O₄)(OH)(H₂O)₄]⁺ + H⁺.", "ωB97M-V": -0.8, "PBE0-D3(BJ)": -1.2, "r²SCAN-D4": -1.9, "CCSD(T)": -1.5}, {"member": "q = 0", "note": "[Zr(C₃H₂O₄)(OH)₂(H₂O)₄] ⇌ [Zr(C₃H₂O₄)(OH)₃(H₂O)]⁻ + 2 H₂O + H⁺.", "ωB97M-V": 5.8, "PBE0-D3(BJ)": 1.4, "r²SCAN-D4": 4.1}], "agreement": {"margin": 0.5, "all methods": {"on_each_member's_sign": {"agree": 2, "disagree": 0}, "on_each_pair's_order": {"agree": 1, "disagree": 0}}, "PBE0-D3(BJ) against ωB97M-V": {"on_each_member's_sign": {"agree": 2, "disagree": 0}, "on_each_pair's_order": {"agree": 1, "disagree": 0}, "mean_difference": -2.4, "mean_absolute_difference_as_percent_of_the_mean_size": 72.7, "mean_absolute_difference_in_changes_between_members_as_percent_of_their_mean_size": 60.6}, "r²SCAN-D4 against ωB97M-V": {"on_each_member's_sign": {"agree": 2, "disagree": 0}, "on_each_pair's_order": {"agree": 1, "disagree": 0}, "mean_difference": -1.4, "mean_absolute_difference_as_percent_of_the_mean_size": 42.4, "mean_absolute_difference_in_changes_between_members_as_percent_of_their_mean_size": 9.1}}}, {"quantity": "pKa, with no outer waters", "methods_and_checks": ["Single points in def2-TZVPD and SMD water, with any CCSD(T) in a local approximation (DLPNO) and near its basis limit, on B3LYP-D4's structures and vibrations of the lowest forms that a learned potential proposed, at 25 °C. Each species' form was chosen by ωB97M-V, allowing for outer waters, and so needn't be its lowest without them, or in another method. Against 184 pKa values of complexes and oxoacids that were measured, or follow from measured constants, ωB97M-V's values with no outer waters were 3.7 powers of ten off on average (61% of their mean size), with a mean error of −1.6. The other methods' average misses were: PBE0-D3(BJ) 3.7, r²SCAN-D4 3.6, LC-ωPBE-D3(BJ) 3.8, CCSD(T) 4.3 (on 98). Between like-charged cases that differ only in the ion or the ligand, the 1583 changes were off by 91% of their measured mean size, and 87% of the 1256 of a power of ten or more had the right sign. Within one oxidation state, the 564 changes were off by 118% of their measured mean size, and 85% of the 363 of a power of ten or more had the right sign. The check of ωB97M-V, whose marks were 2 powers of ten, 50% and 85%, was missed. "], "members": [{"member": "q = +2", "note": "[Zr(C₃H₃O₄)(OH)(H₂O)₄]²⁺ ⇌ [Zr(C₃H₂O₄)(OH)(H₂O)₄]⁺ + H⁺.", "ωB97M-V": -6.0, "PBE0-D3(BJ)": -3.8, "r²SCAN-D4": -4.8, "LC-ωPBE-D3(BJ)": -3.3, "CCSD(T)": -5.0}, {"member": "q = 0", "note": "[Zr(C₃H₂O₄)(OH)₂(H₂O)₃] ⇌ [Zr(C₃H₂O₄)(OH)₃(H₂O)]⁻ + H₂O + H⁺.", "ωB97M-V": 0.9, "PBE0-D3(BJ)": 2.6, "r²SCAN-D4": 2.4, "LC-ωPBE-D3(BJ)": 2.6, "CCSD(T)": 2.9}], "agreement": {"margin": 0.5, "all methods": {"on_each_member's_sign": {"agree": 2, "disagree": 0}, "on_each_pair's_order": {"agree": 1, "disagree": 0}}, "PBE0-D3(BJ) against ωB97M-V": {"on_each_member's_sign": {"agree": 2, "disagree": 0}, "on_each_pair's_order": {"agree": 1, "disagree": 0}, "mean_difference": 1.95, "mean_absolute_difference_as_percent_of_the_mean_size": 56.5, "mean_absolute_difference_in_changes_between_members_as_percent_of_their_mean_size": 7.2}, "r²SCAN-D4 against ωB97M-V": {"on_each_member's_sign": {"agree": 2, "disagree": 0}, "on_each_pair's_order": {"agree": 1, "disagree": 0}, "mean_difference": 1.35, "mean_absolute_difference_as_percent_of_the_mean_size": 39.1, "mean_absolute_difference_in_changes_between_members_as_percent_of_their_mean_size": 4.3}, "LC-ωPBE-D3(BJ) against ωB97M-V": {"on_each_member's_sign": {"agree": 2, "disagree": 0}, "on_each_pair's_order": {"agree": 1, "disagree": 0}, "mean_difference": 2.2, "mean_absolute_difference_as_percent_of_the_mean_size": 63.8, "mean_absolute_difference_in_changes_between_members_as_percent_of_their_mean_size": 14.5}, "CCSD(T) against ωB97M-V": {"on_each_member's_sign": {"agree": 2, "disagree": 0}, "on_each_pair's_order": {"agree": 1, "disagree": 0}, "mean_difference": 1.5, "mean_absolute_difference_as_percent_of_the_mean_size": 43.5, "mean_absolute_difference_in_changes_between_members_as_percent_of_their_mean_size": 14.5}}}]}